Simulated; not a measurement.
{"formula": "Tb2Nb3Ge4", "space_group": "Pnma", "property": "electric field gradients and quadrupole couplings", "method": {"name": "r²SCAN", "program": "our DFT code", "known_error": "In our tests on 74 crystals, 83 quadrupole couplings of various elements lay typically 10% from the measured ones, and within 25% four times in five, though small ones can be far off."}, "notes": ["The gradients are for atoms at rest. Vzz is the tensor's principal value of largest size. A coupling is the size of eQVzz/h, for the isotope's tabulated quadrupole moment Q (Stone, IAEA, INDC(NDS)-0833, 2021). A site's number counts its element's sites in the structure's order.", "In our tests on five metals of lanthanides with 4f in the core, each relaxed in both codes, our DFT code's and VASP's gradients at atoms other than the lanthanide and Pt differed by up to a quarter, and small ones and their asymmetries by more.", "Any hyperfine field from the 4f moments of Tb is left out.", "The remaining notes are on the crystal's structure and ground state.", "Tb is calculated as trivalent, with its 4f electrons held in the core, so their moment and levels are left out. Its PAW file is pslibrary's, regenerated with an added f projector that was set by agreement with VASP."], "caution": "Some of these results are doubtful; see the notes after them.", "structure": {"cell": {"a": 7, "b": 13.547, "c": 7.187}, "sites": [["Tb", "8d", 0.0024, 0.0956, 0.1738], ["Nb", "4c", 0.1646, 0.25, 0.5137], ["Nb", "8d", 0.1593, 0.627, 0.3277], ["Ge", "4c", 0.0405, 0.25, 0.8782], ["Ge", "4c", 0.3051, 0.25, 0.1346], ["Ge", "8d", 0.1734, 0.0416, 0.5391]], "relaxed_in": "r²SCAN", "starting_structure": "a calculated one from the Materials Project"}, "values": {"sites": {"Tb": {"Vzz_1e21_V_per_m2": null}, "Nb1": {"Vzz_1e21_V_per_m2": -2.56, "asymmetry": 0.92, "Vzz_axis": "towards a neighbouring Ge", "isotope": "93Nb", "quadrupole_coupling_size_MHz": 19.8, "highest_NQR_line_MHz": 3.06}, "Nb2": {"Vzz_1e21_V_per_m2": 4.0, "asymmetry": 0.58, "Vzz_axis": "at 50° to its shortest bond (to Ge)", "isotope": "93Nb", "quadrupole_coupling_size_MHz": 30.9, "highest_NQR_line_MHz": 5.01}, "Ge1": {"Vzz_1e21_V_per_m2": 6.74, "asymmetry": 0.07, "isotope": "73Ge", "quadrupole_coupling_size_MHz": 31.9, "highest_NQR_line_MHz": 5.32}, "Ge2": {"Vzz_1e21_V_per_m2": 10.2, "asymmetry": 0.14, "isotope": "73Ge", "quadrupole_coupling_size_MHz": 48.5, "highest_NQR_line_MHz": 8.06}, "Ge3": {"Vzz_1e21_V_per_m2": 7.68, "asymmetry": 0.7, "isotope": "73Ge", "quadrupole_coupling_size_MHz": 36.4, "highest_NQR_line_MHz": 5.82}}}, "ground_state": {"method": "r²SCAN", "program": "our DFT code", "energy_above_hull_meV_per_atom": 0, "magnetic_order_without_4f_moments": "none"}, "notes_on_the_results": {"notes": ["In 10²¹ V/m², Vzz comes out as −4.55 (asymmetry 0.61) at Tb. That isn't given as a value, since the 4f electrons are frozen as a round shell, which leaves out their own gradient.", "By Löwdin's projections, Nb1's d orbitals hold 4.34 electrons, and dxy + dx²−y² − (dxz + dyz)/2 − dz² is −0.03, with z along the axis of Vzz; Nb2's d orbitals hold 4.35 electrons, and dxy + dx²−y² − (dxz + dyz)/2 − dz² is +0.04, with z along the axis of Vzz. These counts move charge from anions to cations, so they compare only between sites with like neighbours, and to about 0.03 electron. A positive imbalance makes Vzz more positive, but uneven p orbitals, which aren't counted, often outweigh it.", "At Ge1, Ge2 and Ge3, a coarser mesh of k-points may change the gradient by up to a quarter, or by 0.04 × 10²¹ V/m² where it is small.", "Where the asymmetry is near 1, Vzz's sign and axis say little."]}, "run_times": {"this_property": ["Our DFT code, r²SCAN single point with electric field gradients, 2 runs (36 atoms): 44 s (72 k-points) and 63 s (150 k-points) on 16 vCPUs (Intel Xeon).", "Our DFT code, r²SCAN single point (36 atoms, 144 k-points): 2.0 min on 16 vCPUs (Intel Xeon).", "Together these used 61 vCPU-minutes."]}}